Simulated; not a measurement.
{"title": "Diffusion of Hf through ε-TaN, by Ta vacancies", "series": ["Guests in ε-TaN, on the Ta site", "Hf in conducting nitrides, on a metal's site"], "method": "Plane-wave PAW DFT in our DFT code, in a neutral periodic cell of the ideal crystal, of fixed size, at 0 K, with no zero-point energy or spin–orbit coupling. The learned potential PET-OMat-S 1.0 proposed starting structures, and gives none of the values. r²SCAN relaxed them with quicker settings: a 2×2×2 k-mesh, a smearing of 0.2 eV, coarser grids, larger cores for a host's late metals, and plane waves that fade out around 390 eV. r²SCAN's energies are single points at those structures, on a 5×4×4 mesh (interpolated from a coarser one) with that cutoff at 510 eV and a search for lower electronic and magnetic states, and are extrapolated from a smearing of 0.1 eV to none. PBEsol, RPBE and optB86b-vdW gave single points on the coarse mesh, with spin only where r²SCAN has moments and with those structures stretched to each one's own lattice, and take r²SCAN's correction for the mesh. Tantalum has 13 valence electrons.", "search": "The potential found 26 forms and tried 97 paths between them. r²SCAN then made 18 relaxations, screened the saddles that could matter by single points, and made 7 climbing-image elastic bands, from bent starts. No saddle's vibrations were calculated. The search allows one vacancy, within 6.1 Å of the guest, and at most one host atom on a wrong site, so it leaves out clusters of vacancies. This is diffusion through the perfect lattice, while in a real film grain boundaries are often much faster.", "definitions": "The migration barrier is the highest saddle of the lowest path found on which the guest can travel without end, over the defect's lowest form. The pair has to travel as a whole, so the vacancy must also get round the guest, or leave it and come back. A binding energy is positive where the two attract. The activation energies are the highest saddle over the lone guest on its site, with and without the cost of making the vacancy, and hold at low temperature while few guests are paired. But where a vacancy costs less than the binding energy, most guests on these sites are paired in equilibrium, so the one with equilibrium vacancies counts from the pair, and equals the migration barrier. Clusters aren't allowed for. A guest that prefers another sort of site has to pay that difference too. A removed host atom goes to a reservoir at either of two limits. Each is where the host meets that pure element (body-centred cubic Ta; N₂ gas) or, if that comes first, where the other element's vacancies cost nothing. Each method has its own limits, which are named as in r²SCAN. These are outer bounds, which ignore antisites, the host's other compounds and any that the guest would form. A relaxation volume is by how much the defect would swell the crystal at a fixed shape (which the bulk modulus also assumes), and directions are on the conventional cell's three axes.", "known_errors": "Against measurements, the main method's activation energies with equilibrium vacancies, taken at a pure element's chemical potential or midway between the two and not at these records' narrower limits, were 51% off on average (2.25 eV, and at worst 101% too high, for Mo in MoSi₂) for 10 cases in TiC, ZrC, NbC, NiAl, MoSi₂, TiSi₂, CoSi₂ and TiN, and 9 were too high. That misses our mark for the values. The other functionals erred alike. The cell's size and the search's limits explain a part. The rest, which wasn't tested, is probably that real samples are off stoichiometry, and diffuse by clusters of defects or along boundaries. So diffusion in a real film may be many decades faster. The barrier wasn't checked apart from the other terms. In tests, a final mesh 1.6 times as dense moved 9 barriers by 0.01 eV on average (0.4% of their size, and 0.03 eV at most), and 21 vacancies' formation energies by 0.03 eV on average (1.4% of their size, and 0.13 eV at most). Cells of twice the size moved 14 barriers by 0.09 eV on average (3.0% of their size, and 0.39 eV at most), and 12 vacancies' formation energies by 0.07 eV on average (2.3% of their size, and 0.29 eV at most). VASP in our DFT code's place moved 7 barriers by 0.01 eV on average (0.3% of their size, and 0.02 eV at most), and 4 vacancies' formation energies by 0.01 eV on average (0.3% of their size, and 0.02 eV at most). The search can miss a lower path or form. Of 53 routes that a test searched again, twice as hard and with other potentials, 4 ended with a saddle or a resting form over 0.1 eV lower, and 2 with one that much higher, by up to 23% of the barrier. Binding energies are less sure in proportion. The denser mesh moved 7 of them by 0.03 eV on average (9% of their size, and 0.06 eV at most), and the larger cells moved 10 by 0.04 eV (10%, and 0.14 eV at most).", "host": {"name": "ε-TaN", "structure": "the hexagonal ε phase", "space_group": "P-62m (189)", "r²SCAN lattice constants, Å": [5.201, 5.201, 2.909], "r²SCAN bulk modulus, GPa": 324, "supercell": "270 sites, at least 14.55 Å from their images", "formation energy, eV per atom": {"r²SCAN": -1.35, "PBEsol": -1.34, "RPBE": -0.98, "optB86b-vdW": -1.34}, "r²SCAN mean Bader charges, e": {"Ta": 1.72, "N": -1.72}, "r²SCAN chemical potentials, in eV from the pure elements'": {"Ta-rich": {"Ta": 0.0, "N": -2.7}, "N-rich": {"Ta": -2.7, "N": 0.0}}}, "values": {"migration barrier, eV": {"r²SCAN": 3.59, "PBEsol": 3.69, "RPBE": 3.43, "optB86b-vdW": 3.57}, "vacancy's formation energy, eV": {"against pure Ta": {"r²SCAN": 2.78, "PBEsol": 2.95, "RPBE": 2.15, "optB86b-vdW": 2.82}, "Ta-rich": {"r²SCAN": 2.78, "PBEsol": 2.95, "RPBE": 2.15, "optB86b-vdW": 2.82}, "N-rich": {"r²SCAN": 0.08, "PBEsol": 0.26, "RPBE": 0.19, "optB86b-vdW": 0.14}}, "activation energy with equilibrium vacancies, eV": {"Ta-rich": {"r²SCAN": 6.58, "PBEsol": 6.81, "RPBE": 5.75, "optB86b-vdW": 6.56}, "N-rich": {"r²SCAN": 3.88, "PBEsol": 4.13, "RPBE": 3.78, "optB86b-vdW": 3.88}}, "binding energy of the lowest pair, eV": {"r²SCAN": -0.21, "PBEsol": -0.17, "RPBE": -0.17, "optB86b-vdW": -0.17}, "activation energy at a fixed concentration of vacancies, eV": {"r²SCAN": 3.8, "PBEsol": 3.87, "RPBE": 3.59, "optB86b-vdW": 3.75}, "the path's highest hop that moves the guest": {"in which": "the guest moves 2.8 Å", "its top over the lowest pair, eV": {"r²SCAN": 3.01, "PBEsol": 3.07, "RPBE": 2.86, "optB86b-vdW": 2.99}}, "directions": "That barrier is for travel within the (0 0 1) plane or any equivalent. A vacancy that goes further than 6.1 Å from the guest wasn't tried, and might open more directions at that barrier.", "migration barrier in all three dimensions (an upper bound), eV": {"r²SCAN": 4.17, "PBEsol": 4.25, "RPBE": 3.79, "optB86b-vdW": 4.18}, "agreement": "r²SCAN, PBEsol, RPBE and optB86b-vdW put the migration barrier from 3.43 to 3.69 eV, a spread of 7% of r²SCAN's value."}, "rates": {"about": "Each is log₁₀ of a rate in s⁻¹, as ν exp(−E/kT) with that functional's energy. ν is 3.4 THz, the frequency in a sine-shaped well of the limiting hop's r²SCAN height, length and mass. That leaves out the entropy and the number of equivalent hops, which can add two or more decades, and an error of 0.1 eV is 0.75 decades at 400 °C.", "one pair's passages over the highest saddle": {"100 °C": {"r²SCAN": -36.0, "PBEsol": -37.4, "RPBE": -33.7, "optB86b-vdW": -35.7}, "400 °C": {"r²SCAN": -14.4, "PBEsol": -15.1, "RPBE": -13.1, "optB86b-vdW": -14.2}, "800 °C": {"r²SCAN": -4.3, "PBEsol": -4.8, "RPBE": -3.6, "optB86b-vdW": -4.2}}}, "the lowest form, in r²SCAN": {"form": "The guest is on a site of Ta, 0.01 Å from its centre. Empty site: Ta (6.0 Å from the guest).", "guest's nearest atoms' distances, Å": {"N": [2.2, 2.2, 2.2, 2.2, 2.21, 2.21]}, "guest's Bader charge, e": 2.03, "guest's Bader volume, Å³": 10.7, "guest's moment, μB": 0.0, "relaxation volume, Å³": -1.4, "atoms around the guest (x y z from it, Å)": "N -1.03 1.26 1.48; N -0.56 -1.52 -1.49; N -0.56 -1.52 1.49; N -1.03 1.26 -1.48; N 1.61 0.28 -1.48; N 1.61 0.28 1.48; Ta 0.01 0.00 2.91; Ta 0.01 0.00 -2.91; Ta 0.00 -3.00 0.00; Ta -2.61 1.50 0.00; Ta 2.61 1.51 0.00; Ta 2.61 -1.49 1.46; Ta 2.61 -1.49 -1.46; Ta 0.01 3.01 1.46; Ta 0.01 3.01 -1.46; Ta -2.61 -1.52 1.45; Ta -2.61 -1.52 -1.45"}, "the highest saddle, in r²SCAN": {"on a hop in which": "an atom of Ta moves 2.83 Å", "that atom's nearest atoms' distances, Å": {"N": [1.92, 1.92, 2.43, 2.43]}, "guest's nearest atoms' distances, Å": {"N": [2.15, 2.15, 2.22, 2.22, 2.25, 2.25]}, "guest's Bader charge, e": 2.11, "guest's Bader volume, Å³": 10.9, "guest's moment, μB": 0.0, "relaxation volume, Å³": 2.0, "atoms around the guest (x y z from it, Å)": "N -0.56 -1.37 -1.56; N -0.56 -1.37 1.57; N 1.61 0.39 -1.48; N 1.61 0.39 1.48; N -1.02 1.36 1.47; N -1.02 1.36 -1.47; Ta 0.01 0.12 2.92; Ta 0.01 0.12 -2.92; Ta -2.59 1.61 0.00; Ta 2.61 1.61 0.00; Ta -2.56 -1.39 -1.46; Ta -2.56 -1.39 1.46; Ta 2.64 -1.37 1.44; Ta 2.64 -1.37 -1.44; Ta 0.00 3.11 -1.45; Ta 0.00 3.11 1.45"}, "path": {"about": "Energies here are r²SCAN's with the quicker settings, over form A, which is the lowest with the final ones. These hops can be repeated without end, and each round advances the guest by 2.6 Å along [0 1 0] on average.", "forms": {"A": {"energy, eV": 0.0, "form": "The guest is on a site of Ta, 0.01 Å from its centre. Empty site: Ta (6.0 Å from the guest)."}, "B": {"energy, eV": 0.05, "form": "The guest is on a site of Ta, 0.01 Å from its centre. Empty site: Ta (5.2 Å from the guest)."}, "C": {"energy, eV": 0.2, "form": "The guest is on a site of Ta, 0.11 Å from its centre. Empty site: Ta (2.9 Å from the guest)."}, "D": {"energy, eV": 0.05, "form": "The guest is on a site of Ta, 0.01 Å from its centre. Empty site: Ta (5.2 Å from the guest)."}}, "hops": [{"from": "A", "to": "B", "in which": "an atom of Ta moves 2.84 Å", "top, eV": 3.48}, {"from": "B", "to": "C", "in which": "an atom of Ta moves 2.83 Å", "top, eV": 3.56}, {"from": "C", "to": "C", "in which": "the guest moves 2.8 Å", "top, eV": 3.01}, {"from": "C", "to": "D", "in which": "an atom of Ta moves 2.83 Å", "top, eV": 3.58}, {"from": "D", "to": "A", "in which": "an atom of Ta moves 2.84 Å", "top, eV": 3.48}]}, "run_times": ["r²SCAN relaxation of the perfect supercell, in our DFT code (270 atoms): 568 s on 16 vCPUs (AMD EPYC).", "r²SCAN single points at the full cutoff, on the fine mesh with a search for lower electronic states, and on the coarse mesh, in our DFT code, 2 runs (269 to 270 atoms): 63 to 91 s each on one H200.", "single points in PBEsol, RPBE, optB86b-vdW, in our DFT code, 2 runs (269 to 270 atoms): 1,193 to 1,600 s each on 8 vCPUs (AMD EPYC, Intel Xeon).", "relaxations of a reference crystal or molecule in each functional, in our DFT code, 8 runs (1 to 6 atoms): 5 to 84 s each on 8 vCPUs (AMD EPYC, Intel Xeon).", "a search for forms and paths with the learned potential PET-OMat-S 1.0, which only proposes structures (269 atoms): 1,996 s on 8 vCPUs (AMD EPYC).", "a stretch of the search for the lowest path, which is many r²SCAN relaxations and elastic bands, in our DFT code (269 atoms): 676 s on one H100.", "r²SCAN single points at the full cutoff, on the fine mesh with a search for lower electronic states, and on the coarse mesh, in our DFT code, 9 runs (269 to 270 atoms): 82 to 173 s each on one H100.", "single points in PBEsol, RPBE, optB86b-vdW, in our DFT code, 2 runs (269 to 270 atoms): 21 to 171 s each on one H100.", "a search for single sites' forms with the learned potential PET-OMat-S 1.0, which only proposes structures, 2 runs (269 to 270 atoms): 317 to 2,452 s each on 4 vCPUs (AMD EPYC, Intel Xeon).", "r²SCAN relaxations of one site, in our DFT code, 2 runs (269 to 270 atoms): 653 to 1,953 s each on 8 vCPUs (AMD EPYC)."]}